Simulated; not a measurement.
{"series": "The residual resistivity of RuSi (CsCl type) with Si on sites of Ru", "what_changes": "their number", "about": "These values are gathered from the members' own records, and the series may have further members that aren't given here. A pair of members is compared in the methods that have both. The methods disagree on it if two put it in opposite orders, each by more than any stated margin, and it's otherwise too close to tell if one is within that margin. Signs are counted likewise. A percentage is null where the mean size is within the margin. Agreement between methods doesn't show that they're right.", "quantities": [{"quantity": "the residual resistivity, in µΩ·cm", "methods_and_checks": ["The Kubo–Greenwood formula on plane-wave DFT in VASP, with our own extrapolation from an added scattering rate η to none, in three random supercells of about 200 sites, with their atoms at rest after relaxations by a learned potential and then PBEsol. The cells' scatter leaves a value unsure by several per cent or more, in all the methods alike, so close members' order is unsure. We didn't calculate whether a crystal would hold so much disorder. We compared about 680 of our results with about 3 defects for each 100 sites, in PBEsol, with the dilute limit by another method and program, which they needn't match exactly. In hosts with ample carriers, about 530 defects with no spin gave a median of 0.99 times that limit, with four fifths between 0.78 and 1.22 times, and all between 0.3 and 2.5. Another 70 weak scatterers, whose limit is under 5 µΩ·cm, gave 0.8 to 2.3 times, and 34 that were run with spin 0.2 to 1.9. In semimetals and other hosts with few carriers, 46 gave 0.1 to 3.3 times. That leaves out the cases that we call unresolved and ten whose guests lay in another place, and no larger amount was compared. The functionals share these errors, so their spread is no bound on them. This method narrowly passed its lab check on crystals. r²SCAN (or PBEsol, for three with moments) was off by a factor of 1.32 on average, where our limit for passing is 1.35, against the measured residual resistivities of 21 crystals with 2 to 26% of vacancies or solutes. It gave 0.6 to 1.3 times the measured value, but 3.5 times for one nitride whose perfect crystal is unstable. It put in the right order all ten pairs that differ only in amount, and whose measured values differ by over 20%. None had interstitials or exchanged atoms, and none was of NiAl, TiN, Ru, Mo, Rh or Ir."], "members": [{"member": "2.8 for each 100 of all its sites, which is 6% of its Ru sites", "note": "In r²SCAN, PBEsol and LDA a higher range of η moves the value by over 20%.", "r²SCAN": 23.9, "PBEsol": 23.6, "LDA": 22.2}, {"member": "6.1 for each 100 of all its sites, which is 12% of its Ru sites", "note": "In the relaxation up to 19 of a cell's atoms on sites moved by over 0.6 Å, so many of its defects may have changed their form, and the name says only how they began. A relaxation stopped early, with forces of up to 0.10 eV/Å and pressures of up to 0.2 GPa.", "r²SCAN": 99.3, "PBEsol": 89.6, "LDA": 85.8}, {"member": "11.8 for each 100 of all its sites, which is 24% of its Ru sites", "note": "Above about 300 µΩ·cm, localisation and the functionals' too small gaps matter, so the true value may be far higher. In the relaxation up to 42% of a cell's atoms on sites moved by over 0.6 Å, so the lattice has partly rebuilt itself, and the name says only how it began. A cell changed its shape by 5%, which a film's surroundings might not allow. A relaxation stopped early, with forces of up to 0.26 eV/Å and pressures of up to 0.1 GPa.", "r²SCAN": 400.0, "PBEsol": 365.0, "LDA": 359.0}], "agreement": {"margin": 2.0, "all methods": {"on_each_member's_sign": {"agree": 3, "disagree": 0}, "on_each_pair's_order": {"agree": 3, "disagree": 0}}, "PBEsol against r²SCAN": {"on_each_member's_sign": {"agree": 3, "disagree": 0}, "on_each_pair's_order": {"agree": 3, "disagree": 0}, "mean_difference": -15.0, "mean_absolute_difference_as_percent_of_the_mean_size": 8.6, "mean_absolute_difference_in_changes_between_members_as_percent_of_their_mean_size": 9.2}, "LDA against r²SCAN": {"on_each_member's_sign": {"agree": 3, "disagree": 0}, "on_each_pair's_order": {"agree": 3, "disagree": 0}, "mean_difference": -18.7, "mean_absolute_difference_as_percent_of_the_mean_size": 10.7, "mean_absolute_difference_in_changes_between_members_as_percent_of_their_mean_size": 10.4}}}]}